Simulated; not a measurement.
{"formula": "Sm3Si2O6Cl5", "space_group": "C2/m", "property": "band gap", "method": {"name": "HSE06, without phonons or spin–orbit coupling", "program": "our DFT code"}, "notes": ["HSE06's band edges were sought on its k-mesh, at points where the ground state's bands lie at or near their edges, and where its own levels pointed to a narrower gap. So a place that symmetry doesn't fix is usually taken from those bands, and is only rough.", "Real 4f levels can lie within the gap, and absorb light below it.", "Coordinates of k are in the reciprocal axes of the conventional cell.", "The remaining notes are on the crystal's structure and ground state.", "Sm is calculated as trivalent, with its 4f electrons held in the core, so their moment and levels are left out. Its PAW file is pslibrary's, regenerated with an added f projector that was set by agreement with VASP.", "Sm's empty 4f level may really lie below the conduction band, and narrow the gap."], "structure": {"cell": {"a": 10.64, "b": 10.579, "c": 11.913, "beta": 103.1}, "sites": [["Sm", "4e", 0.25, 0.25, 0], ["Sm", "8j", 0.1665, 0.248, 0.6687], ["Si", "8j", 0.036, 0.1445, 0.1419], ["O", "4g", 0, 0.1465, 0], ["O", "4i", 0.0464, 0, 0.1865], ["O", "8j", 0.086, 0.2155, 0.828], ["O", "8j", 0.1736, 0.2147, 0.1719], ["Cl", "4i", 0.2314, 0, 0.6684], ["Cl", "4i", 0.3157, 0, 0.0036], ["Cl", "4i", 0.3819, 0, 0.3588], ["Cl", "8j", 0.106, 0.2127, 0.4203]], "relaxed_in": "r²SCAN", "starting_structure": "a calculated one from the Materials Project"}, "values": {"band_gap_eV": 6.07, "gap_type": "indirect", "valence_top_at": "Γ", "conduction_bottom_at": "zone-boundary point k = (1, 0, −0.5)", "least_direct_gap_eV": 6.14, "least_direct_gap_at": "near k = (0.75, 0, −0.13)"}, "ground_state": {"method": "r²SCAN", "program": "our DFT code", "energy_above_hull_meV_per_atom": 12, "band_gap_eV": 5.11, "magnetic_order_without_4f_moments": "none"}, "notes_on_the_results": {"on_the_method": {"known_error": "In our tests on 19 crystals other than halides to which it gave over 6 eV, HSE06 missed the measured gap, mostly an edge of absorption, by 0.65 eV on average, and was usually too narrow."}}, "run_times": {"this_property": ["Our DFT code, HSE06 single point with band energies (32 atoms, 12 k-points, bands at 5 k-points): 3.1 min on 32 vCPUs (AMD EPYC)."]}}